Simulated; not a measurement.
{"formula": "BaGaAlTe4", "space_group": "P4/nbm", "property": "point defect", "of": {"defect": "F on Te's site"}, "method": {"name": "r²SCAN+rVV10 supercell at one k-point, searched from several starting structures in PBEsol, corrected for its size, and set against HSE06's band edges", "program": "VASP 6.6.1, with our DFT code for the band edges and the permittivity, and pydefect 0.10.1 for the correction"}, "notes": ["Charges from +1 to −1 were calculated, in a supercell of 56 atoms whose images lie 13.4 Å apart. There, at one mean-value k-point, away from Γ, VASP relaxed eleven defect structures with PBEsol, and then, with r²SCAN+rVV10, the best at each charge that the defect held. A relaxation stops, often at its first step in the second functional, once it is predicted to gain under 4 meV more in the first or 8 meV in the second, and that gain is counted. One that runs out of steps may have up to 50 meV left. The size correction (after Kumagai and Oba) uses a static permittivity of 9.3 to 11.8 by axis.", "F₂ is taken as no richer than at 1000 K and 1 bar, and all else is at 0 K.", "Only the nearest neighbours are listed, so longer bonds may be left out.", "The remaining notes are on the crystal's structure and ground state.", "The gap in r²SCAN+rVV10 is typically 20 to 30% too narrow, by our tests.", "With spin–orbit coupling a gap in r²SCAN+rVV10 is usually too narrow, so it needn't be nearer the real one than the gap without."], "caution": "Some of these results are doubtful; see the notes after them.", "values": {"host_band_gap_eV": 1.67, "stable_charges": null, "transition_levels": [{"charges": "+1/0", "above_valence_band_eV": null, "below_conduction_band_eV": null}, {"charges": "0/-1", "above_valence_band_eV": null, "below_conduction_band_eV": null}], "formation_energy_with_fermi_level_at_valence_band_top_eV": {"+1": 0.75, "0": null, "-1": 3.42}, "formation_energy_with_fermi_level_in_mid_gap_eV": null, "growth_for_these_energies": {"favours_the_defect": "most", "chemical_potentials_from_elements_at_0_K_eV": {"F": -5.0, "Te": -0.64}, "in_equilibrium_with": ["solid BaAl₂Te₄ from the Materials Project", "solid AlF₃ from the Materials Project", "solid BaTe from the Materials Project", "solid GaTe from the Materials Project"]}, "unpaired_electrons": {"+1": 0, "0": 1, "-1": 0}}, "structure": {"origin_choice": 2, "cell": {"a": 8.511, "c": 6.724}, "sites": [["Ba", "2a", 0.25, 0.25, 0], ["Ga", "2c", 0.75, 0.25, 0], ["Al", "2d", 0.75, 0.25, 0.5], ["Te", "8m", 0.0812, 0.9188, 0.2525]], "relaxed_in": "r²SCAN+rVV10", "starting_structure": "a calculated one, made by putting other elements into a structure from the Materials Project or the Crystallography Open Database and relaxing it with the learned potential PET-OMat"}, "ground_state": {"method": "r²SCAN+rVV10", "program": "our DFT code", "energy_above_hull_meV_per_atom": 0, "magnetic_order": "none"}, "notes_on_the_results": {"notes": ["Aligned by the mean electrostatic potential, HSE06's valence-band top lies 0.20 eV below r²SCAN+rVV10's, and its conduction-band bottom 0.18 eV above r²SCAN+rVV10's, whose gap is 1.29 eV with the supercell's settings. These values leave out spin–orbit coupling, which narrows the ground state's gap by 0.25 eV. Unless it is said below, a deep level stays put while those edges move, so its depth changes by that edge's shift.", "The charges' crossing (+1/−1) lies 1.34 eV above the valence-band top.", "At a charge of +1, it has 1 Al at 1.76 Å and 1 Ga at 2.29 Å, where Te had 1 Al at 2.63 Å, 1 Ga at 2.65 Å and 2 Ba at 3.59 Å (of which 2 Ba are now 4.15 Å away), and lies 1.1 Å off the site. At a charge of −1, it has 1 Al at 1.69 Å and 1 Ga at 2.84 Å, where Te had 1 Al at 2.63 Å, 1 Ga at 2.65 Å and 2 Ba at 3.59 Å (of which 2 Ba are now 4.27 to 4.34 Å away), and lies 1.1 Å off the site. At a charge of 0 the defect has the localised electron. 37% of its orbital is on one Ga, with 41% in all on three Te nearby. The Ga's 3 bonds to Te, of 2.59 Å, lengthen by 0.09 Å. The Ga moves 0.44 Å relative to those neighbours.", "The following capture's numbers are only for information, and aren't settled, since the energy of one of its two charges isn't. At a charge of 0 the defect can capture a hole from the valence-band top, which frees 1.20 eV. The atoms then move, by 9.4 amu^½ Å in mass-weighted distance, and give 0.66 eV to phonons, so the emission peaks at 0.55 eV. Of that relaxation, 0.05 eV is the correction for the cell's size, mostly for the ions' polarisation beyond it. The motion and its forces are only those within the cell. By the forces that set off that motion, the phonons' mean energy is 15 meV, and so the Huang–Rhys factor is 44. That makes the band 0.23 eV wide at half its height in the cold, and 0.44 eV at 300 K. The two states' parabolas cross 0.11 eV up, which is the classical barrier to capture without light. Any error in HSE06's gap passes into these energies.", "At a charge of 0 the electron is loosely trapped. In our tests such ones came out up to 1.1 eV deeper than in HSE06, so that charge's energy and levels aren't settled. That charge may be the lowest in mid-gap, so the energy there isn't settled.", "These numbers aren't settled, and are only for information. The charges that came out stable are +1, 0 and −1. With the Fermi level at the valence-band top, the formation energy came out at 1.96 eV at a charge of 0. A localised carrier's energy is from an orbital of the distorted cell without it, and moves with its band edge from r²SCAN to HSE06. Counted from the valence-band top, the runs put the level (+1/0) at 1.20 eV and the level (0/−1) at 1.47 eV. In mid-gap the formation energy came out at 1.59 eV."], "on_the_method": {"known_error": "Twenty donors' levels were 0.15 eV from measured ones on average, but the seven deeper than 0.1 eV were 0.4 off and the worst 1.4; formation energies were 0.5 eV off for Schottky and Frenkel pairs, nearly all in halides, and a like calculation of neutral oxygen vacancies was 0.8 eV off."}}, "run_times": {"this_property": ["Our DFT code, r²SCAN single point, 2 runs (14 atoms): 13 s (24 k-points) and 21 s (72 k-points) on 4 vCPUs (AMD EPYC).", "Our DFT code, r²SCAN single point with band energies (14 atoms, 24 k-points, bands at 34 k-points): 16 s on 16 vCPUs (AMD EPYC).", "Our DFT code, r²SCAN single point with band energies, 2 runs (14 atoms, 24 k-points): 19 s (bands at 11 k-points) and 19 s (bands at 8 k-points) on 4 vCPUs (AMD EPYC).", "Our DFT code, HSE06 single point with band energies (14 atoms, 36 k-points, bands at 1 k-point): 3.0 min on 16 vCPUs (AMD EPYC).", "Our DFT code, r²SCAN single point with band energies (14 atoms, 54 k-points, bands at 4 k-points): 16 s on 4 vCPUs (AMD EPYC).", "Our DFT code, r²SCAN DFPT Γ-point phonons, permittivity and Born charges with their ground state (14 atoms, 54 k-points, further k-points of its own for the field's response): 78 s on 16 vCPUs (AMD EPYC).", "pydefect, finite-size charge corrections, 13 runs: 2 to 3 s each on 4 vCPUs (AMD EPYC), summing to 32 s.", "Its runs, timed or not, include those on the perfect crystal, and any on an element, but not those behind its hull of competing phases."]}}